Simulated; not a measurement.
{"material": "amorphous SiO₂/largely crystalline HfO₂ with an oxide layer of 50% Al and 50% Ge", "family": "dipole layers between amorphous silica and largely crystalline hafnia", "design": {"dopant": "Ge", "codopant": "Al", "share": 50}, "added_cations_1e14_per_cm2": {"Al": 3.63, "Ge": 3.63}, "method": "Learned potentials made this structure. NEP89 quenched the two films, and PET-MAD relaxed them, and then, with every mass set to 25 u, melted the middle of the stack at 5000 K, held it at 3200 K for 4.5 ps, cooled it to 1400 K in 9 ps and then to 100 K, and relaxed it. r²SCAN at 500 eV (PAW, Γ point, dipole correction) then relaxed it for up to 12 steps, towards 0.12 eV/Å. Atoms tagged 0 stayed where the potentials put them, and those tagged 2 moved as one body. The undoped stacks' and crystalline oxides' values were calculated beforehand in the DFT code, with the same PAW files. A threshold shift is the vacuum step of a blank, which is the same stack with a layer of HfO₂, less this stack's.", "check_against_measurements": "This method missed its check: for six elements, differences between mean shifts were 0.32 V off, where 0.25 was allowed and predicting no change gives 0.44. That supports a large change's direction, and not its size. The other quantities are unchecked. Measured with Al alone, in other stacks: +40 mV for each 10¹⁴/cm² (Suarez-Segovia et al., IEEE Electron Device Letters), and +0.12 V for 0.56 nm of its oxide (Zheng et al., IEEE Transactions on Electron Devices, 2022). No measured shift was compared for Ge.", "limits": "There is no silicon channel, gate metal or fixed charge, and the layer was put at the interface by hand. The potentials have no explicit long-range electrostatics. PET-MAD's energies favour large dipoles more than r²SCAN's do, so it probably exaggerates differences between layers. The slab's free faces can set its gap. The melt's height is fixed by an assumed volume for each oxide, which the added thickness mostly repeats.", "note": "This is one small glass. Its step scatters from glass to glass by 0.6 to 1.2 V, depending on the layer, so only the mean of many is a prediction. A state's shares are as the DFT code divides it among the atoms, and another division would give other shares.", "zero_of_the_shifts": "The blank only adds HfO₂ to HfO₂, which should shift nothing, yet its vacuum step lies 0.26 ± 0.05 V from that of the stack with no layer, for an unknown cause. So the zero of these shifts is unsure by about that much, and those from the blank were mostly more negative than the measured ones.", "threshold_shift_of_all_cells_V": {"mean": 0.237, "standard_error": 0.084, "cells": 124, "mean_from_the_stack_with_no_layer": 0.502}, "r2SCAN": {"vacuum_step_hafnia_less_silica_eV": -1.602, "slab_gap_eV": 3.679, "highest_filled_state_shares": {"O": 0.94, "Si": 0.0, "Hf": 0.02, "Al": 0.04, "Ge": 0.0}, "lowest_empty_state_shares": {"O": 0.4, "Si": 0.0, "Hf": 0.59, "Al": 0.0, "Ge": 0.01}, "threshold_shift_V": 0.633, "largest_force_left_eV_per_angstrom": 0.107, "dopants": {"Al": {"effective_coordination_number": 3.93, "oxygen_bond_angstrom": 1.776, "share_of_its_oxygens_on_Si": 0.27, "share_of_its_oxygens_on_Hf": 0.6}, "Ge": {"effective_coordination_number": 4.17, "oxygen_bond_angstrom": 1.783, "share_of_its_oxygens_on_Si": 0.41, "share_of_its_oxygens_on_Hf": 0.53}}, "Si_O_Si_bridges": 42, "oxygens_on_one_Si": 12, "O_O_bonds": 0}, "structure_from_the_learned_potentials": {"cell_angstrom": [10.5, 10.5, 29.0], "elements": "O O O Si O O Si O O Si Si Si O O Si Si O Si O Si O Si Si Si O O Si O Si O O O Si Si O O Si O O Si O O Si O O O O O O O O O O Si O Si Si O O Si O O O O O O O O Si O O O O Hf Hf O O O O O O O O Hf Hf O O Hf O O O Hf O O O O Hf Hf O O O O Hf O Hf O O O Hf O Hf Hf O O O O O Hf Hf Hf O O O Hf Hf O O Hf O Hf O O O Hf O Hf O O O O Hf O Hf O O Al O Al O O O Ge O O O Ge Ge O O O Al O O Ge Al O", "tags": "0110111100111100010000100000110111010111101111010000110011100111100010102121122122212112121111111122221112222122121112211221221112222211211222111111111111111111111111", "positions_angstrom": [[9.99, 1.163, 5.418], [6.565, 1.061, 11.057], [6.592, 8.629, 15.963], [6.334, 0.602, 7.208], [10.351, 8.431, 9.366], [5.266, 7.409, 13.687], [5.92, 1.11, 14.916], [4.238, 6.64, 10.43], [8.33, 4.993, 7.911], [7.31, 4.896, 9.175], [10.2, 2.044, 9.341], [5.509, 7.423, 9.818], [8.429, 9.704, 10.618], [10.412, 3.35, 10.285], [10.016, 8.405, 7.799], [2.273, 7.023, 7.028], [2.165, 5.665, 6.13], [8.608, 5.823, 11.727], [5.89, 4.426, 8.494], [10.462, 2.546, 6.207], [2.137, 4.033, 8.199], [7.879, 7.685, 5.985], [4.054, 3.867, 11.733], [8.198, 4.75, 6.294], [9.816, 9.944, 7.298], [5.176, 10.099, 6.656], [4.969, 8.501, 6.878], [7.59, 0.715, 6.19], [6.606, 2.3, 12.133], [6.755, 6.464, 9.454], [8.616, 7.689, 7.422], [8.156, 2.668, 12.326], [3.064, 6.43, 11.558], [9.676, 8.695, 10.8], [2.608, 6.528, 8.553], [3.283, 2.763, 12.675], [9.007, 10.452, 5.973], [3.73, 5.275, 12.498], [3.548, 4.002, 10.187], [7.625, 0.459, 9.992], [0.223, 9.514, 11.819], [3.49, 7.952, 6.434], [6.459, 7.731, 12.646], [9.681, 4.878, 12.517], [8.645, 1.652, 9.579], [1.743, 9.393, 14.474], [8.546, 9.016, 5.221], [8.133, 4.733, 10.544], [6.987, 0.029, 8.573], [0.841, 7.789, 7.077], [8.214, 6.169, 5.451], [1.482, 3.083, 5.847], [7.297, 6.323, 12.521], [7.65, 9.345, 14.894], [6.249, 7.796, 6.14], [5.566, 3.624, 7.095], [2.546, 5.078, 9.396], [7.337, 8.9, 13.357], [0.644, 0.869, 9.956], [2.477, 4.132, 6.615], [10.492, 2.224, 7.79], [5.077, 7.427, 18.097], [6.006, 8.262, 11.16], [2.339, 0.216, 12.025], [9.342, 7.224, 11.351], [5.664, 2.043, 7.408], [4.088, 3.887, 6.467], [4.992, 8.235, 8.467], [0.884, 0.61, 11.534], [6.736, 4.058, 6.047], [1.823, 5.717, 10.726], [9.41, 3.754, 5.864], [3.621, 0.386, 21.765], [6.523, 2.266, 18.171], [2.208, 5.643, 22.25], [7.394, 0.435, 15.111], [2.537, 9.242, 20.168], [8.829, 2.144, 23.73], [8.831, 9.14, 23.731], [2.426, 5.38, 19.999], [1.093, 0.393, 21.965], [6.344, 3.894, 21.965], [0.771, 9.144, 23.777], [6.282, 5.712, 18.119], [10.125, 0.392, 23.357], [7.722, 5.684, 20.1], [7.635, 9.141, 20.013], [2.209, 9.143, 22.25], [10.227, 5.78, 19.545], [8.83, 5.644, 23.732], [5.617, 2.115, 16.232], [6.328, 9.051, 18.276], [5.108, 2.037, 19.601], [9.161, 8.946, 15.182], [7.58, 7.343, 18.114], [2.484, 0.555, 18.213], [3.838, 7.366, 19.668], [3.282, 10.088, 16.016], [8.872, 7.387, 21.772], [3.579, 9.141, 23.723], [8.873, 0.388, 21.774], [0.77, 2.144, 23.778], [3.936, 0.296, 19.618], [4.762, 10.297, 17.678], [1.102, 9.232, 18.686], [6.345, 0.395, 21.964], [3.619, 3.89, 21.767], [1.091, 3.893, 21.962], [4.872, 7.393, 23.352], [0.139, 3.157, 19.048], [7.461, 9.144, 22.258], [2.207, 2.144, 22.25], [5.051, 9.12, 19.929], [6.018, 2.143, 23.778], [5.894, 5.94, 16.146], [1.456, 9.508, 16.774], [4.96, 5.563, 19.747], [4.872, 0.392, 23.35], [10.125, 3.892, 23.356], [9.017, 4.072, 19.662], [2.464, 2.11, 20.189], [1.094, 7.392, 21.964], [6.346, 7.394, 21.966], [3.814, 3.842, 19.606], [4.872, 3.893, 23.351], [6.019, 5.642, 23.779], [5.035, 3.898, 17.839], [0.404, 8.228, 15.688], [10.236, 7.909, 17.784], [7.459, 2.144, 22.256], [3.577, 2.141, 23.72], [3.579, 5.644, 23.722], [0.772, 5.642, 23.776], [10.124, 7.392, 23.356], [1.139, 5.095, 17.152], [9.016, 7.424, 19.513], [3.621, 7.389, 21.765], [2.998, 1.776, 15.525], [0.082, 0.679, 18.672], [8.87, 3.891, 21.774], [7.46, 5.644, 22.259], [6.019, 9.145, 23.778], [8.868, 0.297, 19.672], [7.946, 2.174, 20.03], [2.185, 7.398, 18.54], [1.492, 5.05, 15.488], [0.999, 3.698, 14.382], [1.982, 9.198, 12.805], [2.61, 7.751, 12.249], [7.65, 3.952, 18.102], [5.988, 2.005, 13.585], [5.289, 7.413, 15.449], [4.801, 10.487, 14.756], [7.46, 0.423, 18.135], [5.634, 3.487, 11.586], [2.559, 2.969, 14.254], [1.414, 1.999, 18.688], [2.728, 3.097, 17.956], [3.276, 4.28, 15.356], [3.804, 8.165, 15.901], [1.263, 5.858, 18.647], [0.976, 6.587, 14.881], [0.195, 1.777, 12.442], [9.769, 3.218, 11.948], [3.933, 3.107, 16.559], [10.109, 9.108, 20.055]]}, "structure_after_r2SCAN": {"cell_angstrom": [10.5, 10.5, 29.0], "elements": "O O O Si O O Si O O Si Si Si O O Si Si O Si O Si O Si Si Si O O Si O Si O O O Si Si O O Si O O Si O O Si O O O O O O O O O O Si O Si Si O O Si O O O O O O O O Si O O O O Hf Hf O O O O O O O O Hf Hf O O Hf O O O Hf O O O O Hf Hf O O O O Hf O Hf O O O Hf O Hf Hf O O O O O Hf Hf Hf O O O Hf Hf O O Hf O Hf O O O Hf O Hf O O O O Hf O Hf O O Al O Al O O O Ge O O O Ge Ge O O O Al O O Ge Al O", "tags": "0110111100111100010000100000110111010111101111010000110011100111100010102121122122212112121111111122221112222122121112211221221112222211211222111111111111111111111111", "positions_angstrom": [[9.99, 1.163, 5.418], [6.584, 1.008, 11.044], [6.603, 8.433, 15.889], [6.334, 0.602, 7.208], [10.357, 8.388, 9.359], [5.262, 7.288, 13.602], [5.89, 0.924, 14.825], [4.254, 6.596, 10.425], [8.33, 4.993, 7.911], [7.31, 4.896, 9.175], [10.228, 2.009, 9.341], [5.507, 7.404, 9.8], [8.43, 9.64, 10.604], [10.444, 3.297, 10.308], [10.016, 8.405, 7.799], [2.273, 7.023, 7.028], [2.165, 5.665, 6.13], [8.624, 5.751, 11.705], [5.89, 4.426, 8.494], [10.462, 2.546, 6.207], [2.137, 4.033, 8.199], [7.879, 7.685, 5.985], [4.086, 3.804, 11.685], [8.198, 4.75, 6.294], [9.816, 9.944, 7.298], [5.176, 10.099, 6.656], [4.969, 8.501, 6.878], [7.59, 0.715, 6.19], [6.619, 2.236, 12.12], [6.771, 6.461, 9.452], [8.616, 7.689, 7.422], [8.161, 2.614, 12.353], [3.088, 6.363, 11.561], [9.671, 8.628, 10.786], [2.608, 6.528, 8.553], [3.306, 2.66, 12.565], [9.007, 10.452, 5.973], [3.74, 5.188, 12.482], [3.596, 3.989, 10.143], [7.648, 0.415, 9.987], [0.24, 9.437, 11.783], [3.49, 7.952, 6.434], [6.458, 7.652, 12.585], [9.675, 4.806, 12.517], [8.683, 1.599, 9.6], [1.696, 9.3, 14.412], [8.546, 9.016, 5.221], [8.147, 4.678, 10.519], [6.987, 0.029, 8.573], [0.841, 7.789, 7.077], [8.214, 6.169, 5.451], [1.482, 3.083, 5.847], [7.294, 6.249, 12.459], [7.653, 9.199, 14.847], [6.249, 7.796, 6.14], [5.566, 3.624, 7.095], [2.57, 5.069, 9.384], [7.351, 8.796, 13.305], [0.681, 0.816, 9.913], [2.477, 4.132, 6.615], [10.492, 2.224, 7.79], [5.069, 7.184, 17.977], [5.998, 8.243, 11.133], [2.351, 0.143, 11.979], [9.363, 7.157, 11.344], [5.664, 2.043, 7.408], [4.088, 3.887, 6.467], [4.992, 8.235, 8.467], [0.895, 0.533, 11.488], [6.736, 4.058, 6.047], [1.843, 5.668, 10.723], [9.41, 3.754, 5.864], [3.662, 0.113, 21.66], [6.525, 2.01, 18.067], [2.25, 5.37, 22.144], [7.37, 0.284, 15.069], [2.561, 9.004, 20.063], [8.871, 1.871, 23.624], [8.872, 8.867, 23.625], [2.429, 5.081, 19.898], [1.135, 0.12, 21.859], [6.386, 3.622, 21.86], [0.813, 8.871, 23.671], [6.277, 5.465, 17.983], [10.166, 0.12, 23.252], [7.743, 5.418, 20.001], [7.646, 8.878, 19.905], [2.251, 8.87, 22.145], [10.228, 5.52, 19.421], [8.872, 5.372, 23.627], [5.566, 1.894, 16.154], [6.336, 8.804, 18.173], [5.122, 1.79, 19.505], [9.162, 8.817, 15.144], [7.572, 7.082, 18.013], [2.485, 0.318, 18.094], [3.86, 7.118, 19.561], [3.278, 9.902, 15.922], [8.914, 7.114, 21.667], [3.621, 8.868, 23.618], [8.914, 0.115, 21.668], [0.812, 1.871, 23.672], [3.943, 0.053, 19.505], [4.777, 10.081, 17.59], [1.106, 8.972, 18.619], [6.387, 0.122, 21.859], [3.661, 3.617, 21.661], [1.133, 3.62, 21.856], [4.914, 7.12, 23.246], [0.165, 2.921, 18.955], [7.502, 8.871, 22.152], [2.249, 1.871, 22.144], [5.064, 8.874, 19.822], [6.06, 1.87, 23.673], [5.881, 5.734, 16.019], [1.556, 9.149, 16.725], [4.973, 5.321, 19.635], [4.914, 0.119, 23.245], [10.166, 3.619, 23.25], [9.018, 3.814, 19.55], [2.48, 1.841, 20.082], [1.136, 7.119, 21.858], [6.387, 7.122, 21.861], [3.842, 3.591, 19.508], [4.914, 3.62, 23.245], [6.061, 5.37, 23.673], [5.04, 3.67, 17.737], [0.402, 8.038, 15.59], [10.211, 7.691, 17.686], [7.501, 1.871, 22.151], [3.619, 1.868, 23.615], [3.621, 5.371, 23.616], [0.814, 5.369, 23.671], [10.166, 7.119, 23.25], [1.169, 4.871, 17.032], [9.024, 7.167, 19.396], [3.663, 7.116, 21.66], [2.986, 1.588, 15.399], [0.093, 0.431, 18.591], [8.911, 3.618, 21.668], [7.501, 5.371, 22.153], [6.061, 8.872, 23.672], [8.874, 0.036, 19.569], [7.962, 1.912, 19.925], [2.159, 7.123, 18.513], [1.51, 4.876, 15.371], [1.017, 3.543, 14.246], [1.976, 9.128, 12.746], [2.641, 7.681, 12.258], [7.649, 3.688, 17.993], [5.971, 1.88, 13.545], [5.29, 7.228, 15.355], [4.796, 10.284, 14.635], [7.464, 0.169, 18.036], [5.67, 3.441, 11.576], [2.575, 2.801, 14.143], [1.428, 1.759, 18.575], [2.746, 2.857, 17.859], [3.286, 4.091, 15.26], [3.812, 7.983, 15.806], [1.272, 5.57, 18.555], [0.982, 6.409, 14.778], [0.168, 1.659, 12.407], [9.78, 3.14, 11.96], [3.924, 2.901, 16.457], [10.111, 8.85, 19.975]]}, "run_times": ["melt and quench of 2 cells with the learned potential PET-MAD, 64 runs (166 atoms): 2,075 to 5,449 s each on 4 vCPUs (AMD EPYC, Intel Xeon).", "r²SCAN relaxation, 128 runs (166 atoms): 101 to 726 s each on 16 vCPUs (AMD EPYC, Intel Xeon).", "HSE06 single point, 4 runs (166 atoms): 355 to 490 s each on 16 vCPUs (AMD EPYC)."]}